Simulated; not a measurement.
{"material": "amorphous SiO₂/largely crystalline HfO₂ with an oxide layer of Mo, at 3.6×10¹⁴ cations/cm²", "family": "thinner and thicker dipole layers between amorphous silica and largely crystalline hafnia", "design": {"dopant": "Mo", "codopant": null, "share": 50, "cations": 4}, "added_cations_1e14_per_cm2": {"Mo": 3.63}, "method": "Learned potentials made this structure. NEP89 quenched the two films, and PET-MAD relaxed them, and then, with every mass set to 25 u, melted the middle of the stack at 5000 K, held it at 3200 K for 4.5 ps, cooled it to 1400 K in 9 ps and then to 100 K, and relaxed it. r²SCAN at 500 eV (PAW, Γ point, dipole correction) then relaxed it for up to 12 steps, towards 0.12 eV/Å. Atoms tagged 0 stayed where the potentials put them, and those tagged 2 moved as one body. The undoped stacks' and crystalline oxides' values were calculated beforehand in the DFT code, with the same PAW files. A threshold shift is the vacuum step of a blank, which is the same stack with a layer of HfO₂, less this stack's. The blank's layer has as many cations as this one. What HSE06 adds to the blank is taken from a blank with eight. No cell was tested for whether bonds still join the silica to the hafnia.", "check_against_measurements": "At this dose the method failed its check. With La, Al and Y, mean shifts from the blank were 0.165 V off, where predicting no shift gives 0.166, though the three came out in the measured order. From the stack with no layer, which wasn't the check's zero, they were 0.05 V off. The measured values were interpolated or scaled from other doses, and the other elements and quantities are unchecked at this one. No measured shift was compared for Mo.", "limits": "There is no silicon channel, gate metal or fixed charge, and the layer was put at the interface by hand. The potentials have no explicit long-range electrostatics. PET-MAD's energies favour large dipoles more than r²SCAN's do, so it probably exaggerates differences between layers. The slab's free faces can set its gap. The melt's height is fixed by an assumed volume for each oxide, which the added thickness mostly repeats.", "note": "This is one small glass. Its step scatters from glass to glass by 0.6 to 1.2 V, depending on the layer, so only the mean of many is a prediction. A state's shares are as the DFT code divides it among the atoms, and another division would give other shares.", "zero_of_the_shifts": "The blank only adds HfO₂ to HfO₂, which should shift nothing, yet its vacuum step lies 0.21 ± 0.05 V from that of the stack with no layer, for an unknown cause. So the zero of these shifts is unsure by about that much, and those from the blank were mostly more negative than the measured ones. This layer's mean shift is negative from the blank and positive from the stack with no layer, so the calculation doesn't show which way it moves a threshold.", "r2SCAN": {"vacuum_step_hafnia_less_silica_eV": -0.193, "slab_gap_eV": 2.037, "highest_filled_state_shares": {"O": 0.95, "Si": 0.0, "Hf": 0.05, "Mo": 0.0}, "lowest_empty_state_shares": {"O": 0.41, "Si": 0.01, "Hf": 0.02, "Mo": 0.56}, "threshold_shift_V": -1.475, "largest_force_left_eV_per_angstrom": 0.114, "dopants": {"Mo": {"effective_coordination_number": 4.07, "oxygen_bond_angstrom": 1.796, "share_of_its_oxygens_on_Si": 0.17, "share_of_its_oxygens_on_Hf": 0.67}}, "Si_O_Si_bridges": 45, "oxygens_on_one_Si": 6, "O_O_bonds": 0}, "structure_from_the_learned_potentials": {"cell_angstrom": [10.5, 10.5, 29.0], "elements": "O O O Si O O Si O O Si Si Si O O Si Si O Si O Si O Si Si Si O O Si O Si O O O Si Si O O Si O O Si O O Si O O O O O O O O O O Si O Si Si O O Si O O O O O O O O Si O O O O O O O Hf Hf Hf Hf Hf Hf O Hf O Hf O O O O Hf O Hf O O O Hf O O Hf O O O O O O Hf Hf O O O O Hf Hf O O O O O O O O O O Hf O O O O O Hf Hf Hf Hf O Hf O Hf O O O O O Hf O Mo O O O O Mo O O Mo O Mo O O O O", "tags": "1001000010000011101111011111001000101000010000101111001100011000011101012112222121111112122211222211221111112121212121112122212122112222121212211111111111111111", "positions_angstrom": [[1.148, 10.438, 12.932], [1.394, 6.51, 7.574], [8.62, 4.161, 5.316], [0.265, 6.941, 12.743], [8.257, 10.079, 8.856], [5.277, 7.773, 5.788], [3.845, 8.242, 6.356], [9.301, 0.424, 6.754], [4.941, 8.4, 10.304], [4.896, 7.31, 9.066], [1.675, 0.043, 8.942], [8.517, 4.153, 8.444], [9.757, 8.275, 7.488], [2.667, 0.768, 7.905], [8.332, 9.524, 10.388], [6.886, 1.6, 11.111], [5.597, 1.909, 12.058], [6.628, 7.547, 6.642], [4.64, 5.869, 9.814], [2.758, 0.225, 13.186], [4.004, 2.169, 10.039], [6.067, 6.64, 13.548], [4.367, 3.67, 6.359], [4.523, 8.34, 11.89], [9.754, 9.909, 11.069], [9.747, 6.057, 11.825], [9.114, 6.495, 10.388], [0.997, 8.083, 11.828], [2.022, 5.938, 6.191], [6.277, 7.185, 8.209], [8.176, 7.877, 10.5], [3.202, 4.806, 6.224], [3.911, 0.792, 6.894], [8.727, 9.536, 7.405], [6.561, 2.341, 9.69], [3.847, 7.892, 7.96], [0.77, 9.673, 11.565], [3.892, 2.138, 5.936], [4.679, 3.568, 7.948], [0.535, 7.675, 8.294], [0.061, 2.708, 6.485], [8.099, 2.389, 11.887], [7.195, 4.681, 5.986], [7.486, 8.92, 6.574], [1.434, 8.998, 8.538], [0.747, 5.16, 5.474], [10.183, 8.978, 16.142], [3.81, 9.864, 6.113], [10.429, 6.958, 9.582], [7.208, 0.004, 11.079], [5.795, 8.125, 12.893], [3.082, 1.702, 12.564], [7.202, 4.192, 7.524], [10.064, 4.243, 6.136], [5.964, 5.636, 12.233], [4.544, 5.564, 11.42], [5.148, 2.332, 8.877], [7.341, 6.294, 5.925], [0.371, 0.977, 8.74], [4.124, 2.484, 11.632], [1.847, 10.377, 10.536], [2.702, 7.331, 5.602], [9.688, 4.899, 7.587], [8.979, 2.593, 8.561], [5.714, 4.137, 5.508], [3.914, 4.11, 11.763], [3.696, 6.878, 11.997], [8.396, 5.16, 9.751], [9.943, 1.676, 7.609], [1.499, 6.026, 13.452], [5.21, 1.019, 7.89], [3.666, 9.592, 12.398], [10.006, 0.961, 23.684], [1.668, 9.579, 18.003], [2.838, 1.967, 19.627], [1.257, 3.354, 21.668], [3.009, 4.771, 22.149], [1.257, 2.108, 23.256], [8.263, 7.353, 23.259], [8.818, 7.348, 15.522], [6.509, 4.772, 22.148], [1.161, 3.236, 19.587], [2.995, 4.496, 19.798], [8.746, 10.432, 16.126], [4.993, 1.47, 18.508], [1.386, 10.175, 16.064], [4.994, 6.879, 17.934], [8.268, 8.602, 21.676], [10.335, 4.761, 19.989], [1.258, 5.882, 21.869], [10.01, 10.017, 22.162], [1.26, 8.603, 21.676], [10.012, 5.9, 18.322], [3.212, 7.227, 19.732], [10.013, 8.649, 23.638], [3.008, 8.651, 23.632], [8.258, 2.106, 23.254], [3.006, 3.404, 23.624], [7.897, 1.063, 14.522], [6.625, 5.589, 18.408], [10.007, 3.402, 23.629], [4.758, 0.633, 21.865], [10.099, 2.005, 19.528], [0.036, 1.066, 15.897], [6.51, 9.636, 20.056], [4.468, 9.54, 17.959], [4.984, 8.336, 19.56], [3.313, 5.819, 18.205], [4.76, 5.886, 21.861], [1.415, 6.654, 18.115], [6.506, 3.402, 23.62], [2.423, 7.988, 15.236], [3.006, 10.019, 22.158], [9.596, 3.525, 16.599], [3.013, 6.208, 23.677], [9.571, 10.074, 20.008], [8.26, 0.629, 21.87], [10.061, 7.533, 19.609], [7.232, 1.823, 19.719], [8.58, 1.794, 17.339], [3.008, 0.963, 23.68], [7.672, 8.947, 15.486], [1.256, 0.631, 21.871], [4.756, 3.359, 21.665], [6.508, 10.02, 22.157], [4.858, 4.371, 17.942], [6.51, 6.209, 23.676], [6.655, 7.102, 19.792], [8.264, 3.354, 21.668], [8.261, 5.882, 21.865], [8.212, 8.472, 19.5], [4.734, 3.178, 19.557], [4.757, 2.109, 23.25], [4.761, 7.355, 23.255], [10.009, 6.207, 23.681], [10.01, 4.769, 22.153], [9.862, 5.604, 16.234], [1.26, 7.354, 23.26], [8.309, 4.443, 17.868], [6.511, 8.651, 23.629], [3.098, 9.809, 20.046], [4.759, 8.608, 21.673], [6.506, 0.962, 23.678], [1.483, 8.276, 19.491], [2.644, 1.137, 17.065], [7.962, 2.638, 13.749], [2.878, 0.086, 14.752], [9.354, 3.433, 14.534], [2.721, 5.441, 16.102], [4.649, 6.326, 14.425], [2.834, 6.434, 14.679], [7.32, 6.408, 14.478], [8.155, 9.971, 18.028], [8.613, 1.07, 19.109], [6.304, 4.47, 20.012], [3.476, 0.471, 18.454], [8.258, 7.051, 17.804], [0.697, 3.844, 17.703], [6.603, 3.486, 14.256], [9.93, 7.585, 13.908]]}, "structure_after_r2SCAN": {"cell_angstrom": [10.5, 10.5, 29.0], "elements": "O O O Si O O Si O O Si Si Si O O Si Si O Si O Si O Si Si Si O O Si O Si O O O Si Si O O Si O O Si O O Si O O O O O O O O O O Si O Si Si O O Si O O O O O O O O Si O O O O O O O Hf Hf Hf Hf Hf Hf O Hf O Hf O O O O Hf O Hf O O O Hf O O Hf O O O O O O Hf Hf O O O O Hf Hf O O O O O O O O O O Hf O O O O O Hf Hf Hf Hf O Hf O Hf O O O O O Hf O Mo O O O O Mo O O Mo O Mo O O O O", "tags": "1001000010000011101111011111001000101000010000101111001100011000011101012112222121111112122211222211221111112121212121112122212122112222121212211111111111111111", "positions_angstrom": [[1.16, 10.476, 12.938], [1.394, 6.51, 7.574], [8.62, 4.161, 5.316], [0.22, 7.053, 12.761], [8.257, 10.079, 8.856], [5.277, 7.773, 5.788], [3.845, 8.242, 6.356], [9.301, 0.424, 6.754], [4.931, 8.442, 10.27], [4.896, 7.31, 9.066], [1.675, 0.043, 8.942], [8.517, 4.153, 8.444], [9.757, 8.275, 7.488], [2.667, 0.768, 7.905], [8.339, 9.556, 10.4], [6.881, 1.645, 11.155], [5.552, 1.907, 12.058], [6.628, 7.547, 6.642], [4.656, 5.888, 9.831], [2.762, 0.316, 13.165], [3.992, 2.202, 10.024], [6.013, 6.815, 13.588], [4.367, 3.67, 6.359], [4.492, 8.419, 11.853], [9.767, 9.945, 11.06], [9.733, 6.116, 11.852], [9.11, 6.516, 10.399], [1.007, 8.123, 11.804], [2.022, 5.938, 6.191], [6.277, 7.185, 8.209], [8.182, 7.908, 10.501], [3.202, 4.806, 6.224], [3.911, 0.792, 6.894], [8.727, 9.536, 7.405], [6.552, 2.359, 9.71], [3.847, 7.892, 7.96], [0.777, 9.713, 11.571], [3.892, 2.138, 5.936], [4.679, 3.568, 7.948], [0.535, 7.675, 8.294], [0.061, 2.708, 6.485], [8.031, 2.486, 11.961], [7.195, 4.681, 5.986], [7.486, 8.92, 6.574], [1.434, 8.998, 8.538], [0.747, 5.16, 5.474], [10.18, 9.257, 16.156], [3.81, 9.864, 6.113], [10.426, 6.952, 9.576], [7.238, 0.058, 11.096], [5.757, 8.265, 12.866], [3.022, 1.79, 12.513], [7.202, 4.192, 7.524], [10.064, 4.243, 6.136], [5.952, 5.782, 12.284], [4.553, 5.637, 11.45], [5.148, 2.332, 8.877], [7.341, 6.294, 5.925], [0.371, 0.977, 8.74], [4.108, 2.537, 11.613], [1.848, 10.403, 10.53], [2.702, 7.331, 5.602], [9.688, 4.899, 7.587], [8.979, 2.593, 8.561], [5.714, 4.137, 5.508], [3.963, 4.164, 11.762], [3.673, 6.954, 11.966], [8.403, 5.168, 9.754], [9.943, 1.676, 7.609], [1.421, 6.166, 13.539], [5.21, 1.019, 7.89], [3.64, 9.678, 12.353], [9.977, 1.552, 23.7], [1.589, 10.097, 18.028], [2.765, 2.524, 19.562], [1.228, 3.945, 21.684], [2.98, 5.362, 22.166], [1.228, 2.7, 23.272], [8.234, 7.944, 23.275], [8.778, 7.767, 15.493], [6.48, 5.364, 22.165], [1.133, 3.81, 19.61], [2.968, 5.06, 19.836], [8.792, 10.816, 16.129], [4.935, 2.065, 18.474], [1.407, 10.449, 16.028], [4.941, 7.457, 17.96], [8.239, 9.194, 21.693], [10.293, 5.343, 20.006], [1.23, 6.473, 21.885], [9.981, 10.609, 22.178], [1.231, 9.194, 21.692], [10.005, 6.464, 18.357], [3.18, 7.798, 19.774], [9.984, 9.241, 23.655], [2.979, 9.243, 23.648], [8.229, 2.698, 23.27], [2.978, 3.995, 23.64], [7.687, 1.491, 14.72], [6.563, 6.172, 18.426], [9.978, 3.994, 23.646], [4.729, 1.224, 21.882], [10.081, 2.567, 19.678], [0.058, 1.259, 15.646], [6.485, 10.214, 20.056], [4.428, 10.101, 17.95], [4.943, 8.938, 19.58], [3.283, 6.387, 18.27], [4.731, 6.477, 21.877], [1.391, 7.202, 18.142], [6.477, 3.994, 23.636], [2.367, 8.233, 15.2], [2.977, 10.611, 22.174], [9.472, 4.139, 16.591], [2.984, 6.8, 23.694], [9.566, 10.616, 20.029], [8.231, 1.221, 21.886], [10.033, 8.084, 19.638], [7.261, 2.372, 19.642], [8.795, 2.261, 17.338], [2.979, 1.554, 23.696], [7.687, 9.382, 15.414], [1.227, 1.222, 21.887], [4.727, 3.951, 21.682], [6.479, 10.612, 22.174], [4.814, 4.935, 17.967], [6.481, 6.801, 23.693], [6.608, 7.682, 19.812], [8.235, 3.945, 21.684], [8.232, 6.474, 21.882], [8.183, 9.016, 19.531], [4.701, 3.736, 19.567], [4.728, 2.7, 23.266], [4.732, 7.947, 23.272], [9.98, 6.799, 23.698], [9.981, 5.36, 22.17], [9.878, 6.125, 16.25], [1.231, 7.946, 23.276], [8.2, 4.974, 17.827], [6.482, 9.243, 23.646], [3.074, 10.388, 20.043], [4.73, 9.199, 21.69], [6.477, 1.554, 23.694], [1.453, 8.843, 19.542], [2.613, 1.569, 16.954], [7.772, 2.96, 13.783], [2.943, 0.25, 14.727], [9.1, 3.875, 14.555], [2.663, 5.759, 16.219], [4.579, 6.52, 14.44], [2.767, 6.648, 14.736], [7.249, 6.692, 14.559], [8.195, 10.475, 18.037], [8.672, 1.617, 19.112], [6.265, 5.039, 20.02], [3.434, 1.04, 18.405], [8.227, 7.562, 17.833], [0.573, 4.336, 17.74], [6.347, 3.79, 14.107], [9.846, 7.825, 13.821]]}, "run_times": ["melt and quench of 2 cells with the learned potential PET-MAD, 64 runs (160 atoms): 2,015 to 5,347 s each on 4 vCPUs (AMD EPYC, Intel Xeon).", "r²SCAN relaxation, 128 runs (160 atoms): 120 to 696 s each on 16 vCPUs (AMD EPYC, Intel Xeon).", "HSE06 single point, 4 runs (160 atoms): 704 to 788 s each on 16 vCPUs (AMD EPYC, Intel Xeon)."]}